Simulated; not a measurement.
{"material": "amorphous Hf₀.₉La₀.₁O₁.₉₅ on GaAs", "family": "amorphous insulators on silicon, germanium and other cubic channels", "design": {"channel": "GaAs", "host": "Hf", "guest": "La", "share": 0.1, "nitrogen": 0}, "what": "one cell of amorphous Hf₀.₉La₀.₁O₁.₉₅", "formula": "Hf32La4O70", "method": "Quenched from the melt with the learned potential PET-MAD, which also gave the vibrations, and relaxed with its cell in r²SCAN (our DFT code). The gap with vibrations is from one snapshot, so its difference from the gap at rest is noisy. A gap is at Γ. It passes over one filled level for every 20 anions, and up to as many empty ones that are spread over fewer than ten atoms. The optical permittivity is from r²SCAN in VASP.", "check_against_measurements": {"summary": "This method failed its check, against internal photoemission from one group on 12 channels and photoemission from seven groups on silicon. Between channels, a change in the insulator's conduction edge over the channel's valence edge was 0.68 eV off (root mean square), where 0.5 was allowed and predicting no change gives 0.70. A change of insulator was 0.69 eV off for electrons, against 0.64, and 0.87 for holes, against 0.92. Without silica, both were about twice as far off as predicting no change. Against internal photoemission, the conduction edges of insulators other than silica lay 0.5 eV too low on silicon, on average, and 0.5 eV too high on germanium. Barriers for holes were 0.7 eV too high on average, and Al₂O₃'s and HfO₂'s on silicon 0.9 to 2.3 eV too high. Nine of the alloy channels weren't compared, SiGe among them. The channel's gap, which the barrier for electrons subtracts, is unchecked, as are the density, the permittivity and the bonds.", "properties": {}}, "caveats": ["By our own rule, a cell is partly crystallised if its cations' strongest Bragg peak is over half a perfect crystal's. Glassy ones have 0.15 to 0.4 of it, and some lie between.", "The hybrid's gaps of these glasses can miss those of real films by about 2 eV either way. Silica's is 9.9 eV against a measured 8.9 (Afanas'ev and Stesmans, 2000)."], "quench_ps": 13.8, "partly_crystallised": false, "density_g_cm3": 8.533, "optical_permittivity_zz": 4.015, "gap_ev": {"r2scan": 4.637, "hse06": 5.703, "dielectric_dependent_pbe0": 6.445, "dielectric_dependent_pbe0_with_vibrations": 6.092}, "cations": {"Hf": {"anions_around": 6.344, "median_bond_angstrom": 2.101}, "La": {"anions_around": 7.75, "median_bond_angstrom": 2.532}}, "largest_force_left_ev_angstrom": 0.021, "structure_from_learned_potential": {"lattice_angstrom": [[11.28, 0.0, 0.0], [0.0, 11.28, 0.0], [0.0, 0.0, 11.28]], "sites_fractional": [["Hf", 0.772, 0.0743, 0.9104], ["O", 0.1699, 0.8701, 0.8803], ["O", 0.5668, 0.1141, 0.4966], ["Hf", 0.091, 0.432, 0.129], ["O", 0.3515, 0.1642, 0.5898], ["O", 0.5992, 0.8579, 0.6294], ["O", 0.1169, 0.4267, 0.3964], ["La", 0.6197, 0.6356, 0.554], ["O", 0.6105, 0.2971, 0.6744], ["O", 0.8079, 0.4893, 0.4995], ["O", 0.486, 0.8224, 0.1729], ["O", 0.0767, 0.2854, 0.789], ["O", 0.6187, 0.1787, 0.9031], ["O", 0.0434, 0.0824, 0.1016], ["Hf", 0.7813, 0.348, 0.616], ["Hf", 0.0877, 0.8802, 0.7091], ["La", 0.727, 0.8994, 0.1927], ["O", 0.6779, 0.7238, 0.7961], ["Hf", 0.1217, 0.4578, 0.8377], ["Hf", 0.2511, 0.0678, 0.4759], ["O", 0.7073, 0.2776, 0.2301], ["Hf", 0.4895, 0.2812, 0.5294], ["Hf", 0.8348, 0.3956, 0.9026], ["O", 0.191, 0.9256, 0.5579], ["O", 0.1237, 0.1839, 0.5741], ["O", 0.2403, 0.6119, 0.8293], ["O", 0.3968, 0.6083, 0.0398], ["Hf", 0.24, 0.2208, 0.731], ["O", 0.8394, 0.0538, 0.2934], ["O", 0.2456, 0.4034, 0.7145], ["O", 0.3194, 0.0853, 0.3045], ["O", 0.1148, 0.1272, 0.3619], ["Hf", 0.2944, 0.7342, 0.9479], ["Hf", 0.1221, 0.0361, 0.9416], ["O", 0.0356, 0.6027, 0.0896], ["La", 0.5911, 0.6275, 0.9546], ["O", 0.4407, 0.4913, 0.2427], ["O", 0.8364, 0.26, 0.7818], ["O", 0.7267, 0.998, 0.7538], ["Hf", 0.5147, 0.6663, 0.2658], ["Hf", 0.7402, 0.1335, 0.4253], ["O", 0.2511, 0.3179, 0.176], ["Hf", 0.7496, 0.4256, 0.342], ["Hf", 0.3616, 0.4414, 0.0949], ["Hf", 0.4084, 0.1324, 0.9503], ["La", 0.0247, 0.5742, 0.5338], ["O", 0.3996, 0.7104, 0.6218], ["Hf", 0.5772, 0.8891, 0.8131], ["O", 0.665, 0.311, 0.4609], ["O", 0.8199, 0.712, 0.6007], ["Hf", 0.1849, 0.1548, 0.1977], ["Hf", 0.8032, 0.8943, 0.6316], ["Hf", 0.038, 0.2782, 0.4369], ["O", 0.1278, 0.7296, 0.6285], ["Hf", 0.8573, 0.6281, 0.1244], ["O", 0.2884, 0.0421, 0.0788], ["O", 0.1373, 0.0596, 0.755], ["O", 0.1289, 0.7219, 0.3844], ["O", 0.225, 0.7898, 0.1058], ["O", 0.9501, 0.0656, 0.8742], ["O", 0.5101, 0.1066, 0.102], ["O", 0.2076, 0.5458, 0.2179], ["O", 0.875, 0.4872, 0.2252], ["O", 0.482, 0.5077, 0.8134], ["O", 0.9297, 0.7712, 0.1981], ["O", 0.6312, 0.5518, 0.3529], ["O", 0.8219, 0.2565, 0.0195], ["O", 0.7448, 0.9565, 0.4774], ["O", 0.4734, 0.4668, 0.5745], ["Hf", 0.8837, 0.1825, 0.1838], ["O", 0.7495, 0.0797, 0.0927], ["O", 0.4664, 0.3167, 0.0216], ["O", 0.2345, 0.1729, 0.9154], ["O", 0.5929, 0.7729, 0.3924], ["O", 0.9579, 0.983, 0.6286], ["O", 0.8748, 0.2673, 0.3638], ["O", 0.2445, 0.5625, 0.5317], ["O", 0.453, 0.776, 0.887], ["O", 0.683, 0.6777, 0.1463], ["O", 0.9655, 0.3475, 0.587], ["O", 0.5832, 0.0043, 0.3002], ["O", 0.377, 0.914, 0.4419], ["O", 0.8294, 0.1682, 0.5736], ["O", 0.2119, 0.4426, 0.9933], ["Hf", 0.5511, 0.3459, 0.828], ["Hf", 0.6352, 0.2434, 0.0745], ["O", 0.9909, 0.5474, 0.7558], ["O", 0.4066, 0.2503, 0.8044], ["O", 0.0353, 0.2806, 0.2067], ["O", 0.3663, 0.3295, 0.4142], ["Hf", 0.2977, 0.4866, 0.3747], ["O", 0.4471, 0.0054, 0.8443], ["Hf", 0.1131, 0.7127, 0.209], ["Hf", 0.4309, 0.9861, 0.2054], ["Hf", 0.5525, 0.9324, 0.4727], ["Hf", 0.3551, 0.5503, 0.6838], ["O", 0.757, 0.4792, 0.7475], ["O", 0.683, 0.9166, 0.958], ["O", 0.9299, 0.8117, 0.7779], ["O", 0.8226, 0.59, 0.9507], ["Hf", 0.9749, 0.1603, 0.7001], ["O", 0.3714, 0.6649, 0.3723], ["O", 0.9956, 0.4112, 0.9725], ["Hf", 0.2692, 0.7592, 0.5035], ["Hf", 0.8461, 0.6574, 0.7779], ["O", 0.6629, 0.4063, 0.9699]]}, "structure_after_r2scan": {"lattice_angstrom": [[11.112, 0.155, 0.121], [0.155, 11.192, -0.088], [0.121, -0.088, 11.564]], "sites_fractional": [["Hf", 0.7685, 0.0643, 0.9076], ["O", 0.1658, 0.8699, 0.884], ["O", 0.5747, 0.1151, 0.4921], ["Hf", 0.0858, 0.4339, 0.128], ["O", 0.3531, 0.1669, 0.5861], ["O", 0.6008, 0.8596, 0.6236], ["O", 0.1156, 0.4199, 0.4016], ["La", 0.6196, 0.6365, 0.5504], ["O", 0.613, 0.2925, 0.6722], ["O", 0.806, 0.4897, 0.496], ["O", 0.4857, 0.8196, 0.1739], ["O", 0.075, 0.2863, 0.7924], ["O", 0.6195, 0.1773, 0.9036], ["O", 0.044, 0.0749, 0.1045], ["Hf", 0.7814, 0.3524, 0.6146], ["Hf", 0.0866, 0.8809, 0.7155], ["La", 0.7268, 0.8972, 0.1896], ["O", 0.667, 0.7188, 0.7908], ["Hf", 0.1231, 0.46, 0.8435], ["Hf", 0.2508, 0.0659, 0.4784], ["O", 0.7088, 0.2858, 0.2221], ["Hf", 0.494, 0.2822, 0.5294], ["Hf", 0.837, 0.3918, 0.8977], ["O", 0.1853, 0.9277, 0.561], ["O", 0.123, 0.1822, 0.5798], ["O", 0.236, 0.6121, 0.8337], ["O", 0.3886, 0.6068, 0.0369], ["Hf", 0.2434, 0.2187, 0.7336], ["O", 0.8376, 0.0534, 0.2867], ["O", 0.246, 0.4028, 0.7164], ["O", 0.3166, 0.074, 0.3052], ["O", 0.1153, 0.1336, 0.3654], ["Hf", 0.2864, 0.7342, 0.9525], ["Hf", 0.1225, 0.0385, 0.9435], ["O", 0.0391, 0.61, 0.0857], ["La", 0.5854, 0.6298, 0.9558], ["O", 0.4393, 0.4957, 0.2379], ["O", 0.8325, 0.2565, 0.7776], ["O", 0.7221, 0.9946, 0.7523], ["Hf", 0.5176, 0.6655, 0.2682], ["Hf", 0.7515, 0.1319, 0.4264], ["O", 0.254, 0.3169, 0.181], ["Hf", 0.7554, 0.4233, 0.3394], ["Hf", 0.3586, 0.4419, 0.0971], ["Hf", 0.41, 0.1364, 0.9513], ["La", 0.0238, 0.5737, 0.5417], ["O", 0.3986, 0.7101, 0.6245], ["Hf", 0.5717, 0.8858, 0.807], ["O", 0.671, 0.3104, 0.4593], ["O", 0.8251, 0.7087, 0.6037], ["Hf", 0.184, 0.155, 0.2006], ["Hf", 0.8029, 0.8916, 0.6292], ["Hf", 0.0323, 0.2773, 0.4505], ["O", 0.1299, 0.7298, 0.6329], ["Hf", 0.8573, 0.6243, 0.119], ["O", 0.2911, 0.0469, 0.0785], ["O", 0.142, 0.0584, 0.7576], ["O", 0.1293, 0.723, 0.3862], ["O", 0.2166, 0.7942, 0.1112], ["O", 0.9511, 0.0629, 0.8753], ["O", 0.514, 0.1086, 0.0991], ["O", 0.1994, 0.5455, 0.2211], ["O", 0.8827, 0.4865, 0.2207], ["O", 0.4793, 0.5072, 0.8135], ["O", 0.9179, 0.7696, 0.1998], ["O", 0.6302, 0.5479, 0.353], ["O", 0.8236, 0.2563, 0.0154], ["O", 0.7544, 0.9565, 0.4776], ["O", 0.4822, 0.4675, 0.5824], ["Hf", 0.8844, 0.1795, 0.1763], ["O", 0.7542, 0.076, 0.0863], ["O", 0.4665, 0.3187, 0.0187], ["O", 0.2337, 0.1742, 0.9154], ["O", 0.5988, 0.7739, 0.3884], ["O", 0.956, 0.9827, 0.6369], ["O", 0.8804, 0.2668, 0.3564], ["O", 0.2472, 0.5593, 0.5325], ["O", 0.4439, 0.7807, 0.891], ["O", 0.6795, 0.6697, 0.1462], ["O", 0.9677, 0.3627, 0.5948], ["O", 0.5794, 0.0017, 0.2986], ["O", 0.3786, 0.9143, 0.456], ["O", 0.8514, 0.1759, 0.5625], ["O", 0.2106, 0.4378, 0.9962], ["Hf", 0.5534, 0.3452, 0.8252], ["Hf", 0.6372, 0.2466, 0.0713], ["O", 0.9915, 0.5478, 0.7614], ["O", 0.4079, 0.251, 0.8063], ["O", 0.0341, 0.2779, 0.1893], ["O", 0.3786, 0.3374, 0.4131], ["Hf", 0.2945, 0.4883, 0.373], ["O", 0.4428, 0.0091, 0.8411], ["Hf", 0.1071, 0.7157, 0.2138], ["Hf", 0.4328, 0.9885, 0.1979], ["Hf", 0.5559, 0.9337, 0.4686], ["Hf", 0.3543, 0.5503, 0.6857], ["O", 0.7584, 0.4794, 0.7461], ["O", 0.6765, 0.9113, 0.9506], ["O", 0.9255, 0.8122, 0.7793], ["O", 0.8181, 0.5951, 0.9484], ["Hf", 0.9777, 0.1586, 0.7046], ["O", 0.3736, 0.6639, 0.3781], ["O", 0.9909, 0.4181, 0.9747], ["Hf", 0.2685, 0.7597, 0.5068], ["Hf", 0.8425, 0.6582, 0.7807], ["O", 0.6628, 0.4079, 0.9635]]}, "run_times": ["r²SCAN and HSE06 on the channel's crystal in our DFT code (8 atoms): 46 s on 16 vCPUs (Intel Xeon).", "melt, quench and vibrations of the glass with PET-MAD, 6 runs (106 atoms): 1,339 to 1,938 s each on 4 vCPUs (AMD EPYC).", "r²SCAN relaxation of the glass in our DFT code, 6 runs (106 atoms): 173 to 441 s each on 16 vCPUs (AMD EPYC, Intel Xeon).", "levels of the glass in our DFT code, once with HSE06 and twice with dielectric-dependent PBE0, 6 runs (106 atoms): 516 to 2,639 s each on 16 vCPUs (AMD EPYC, Intel Xeon).", "melt and quench of the insulator on the channel with PET-MAD, 10 runs (224 atoms): 978 to 1,154 s each on 16 vCPUs (AMD EPYC, Intel Xeon).", "r²SCAN relaxation of the stack in our DFT code, 10 runs (224 atoms): 276 to 639 s each on 16 vCPUs (AMD EPYC, Intel Xeon)."]}